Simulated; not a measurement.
{"material": "amorphous Zr₆₃Ti₂₇Al₁₀", "family": "amorphous metals", "design": {"base": "Zr", "second": "Al", "second_percent": 10, "third": "Ti", "third_percent": 27, "fourth": null, "fourth_percent": 0}, "nominal_atomic_percent": {"Al": 10.0, "Ti": 27.0, "Zr": 63.0}, "method": "The learned potential PET-MAD-S 1.6 cooled 6 melts of about 100 atoms (starting temperature 2200 to 2400 K) at 25 to 74 K/ps, with its pressure corrected to DFT's, to 45% of their starting temperature, and then to 300 K in a few ps. r²SCAN then relaxed each glass's atoms and volume at 0 K. So fast a quench leaves more disorder than a real glass has, and the composition may really crystallise or unmix. VASP then calculated the cells in r²SCAN at one k-point, without spin. A cell counts as relaxed if no force is over 0.15 eV/Å. A learned potential proposes how the ions follow a strain, and directions in which it slides are pinned. That can leave one cell's modulus a fifth too high. The moduli are Voigt's averages, an upper bound. Neighbours are counted within the mean of their solid-angle shells, and their means are over the atoms. The mean bond length is over all those pairs. The check against measurements used each kind of bond's median instead, and not this mean. In the list of neighbours alone, the pairs of Zr with any metal are instead counted up to the first minimum in each pair's radial distribution function, pooled over our metallic glasses: 3.84 Å for Al–Zr, 4.06 Å for Ti–Zr and 4.18 Å for Zr–Zr. Those minima are broad, and cutoffs that were 0.1 Å shorter would lower the count around Zr by 3%. The longest of those pairs needn't touch. The solid-angle shells leave out a large atom's furthest neighbours, so the mean coordination number is under this list's average of 13.3, and the mean bond length is shorter than it would be over this list's pairs. Counts up to those minima weren't in the check against measurements. The formation energy is from the elements' crystals and molecules, whose runs had their own cutoff and k-meshes, with no correction.", "check_against_measurements": {"summary": "Against measurements on amorphous metals, this method's mean error, and its root-mean-square error in a change, were: density 3% high and 9% (31 cases); Young's modulus 9% low and 17% (58 cases, and 2 with no value). Over amorphous materials of all sorts, they were 1% high and 2% for 50 bond lengths, and 1% high and 13% for 53 coordination numbers. No formation energy or thermal conductivity was compared. Magnetisations were compared almost only for alloys rich in Fe, Co and Ni. The spins start parallel, so a dilute alloy can keep a moment here and really be no ferromagnet, as Co₄₅Y₅₅ did, with 0.12 T.", "properties": {"density": {"bar": "missed, with an error in a change of 9%, against a bar of 5.5% and 80% for predicting no change", "least_change_taken_as_resolved": "10%"}, "Young's modulus": {"bar": "missed, with an error in a change of 17% (20% among films), against a bar of 11% and 81% for predicting no change", "least_change_taken_as_resolved": "22%"}}}, "density_g_per_cm3": {"mean": 5.789, "standard_error": 0.003, "cells": 6}, "youngs_modulus_gpa": null, "mean_coordination": {"mean": 12.05, "standard_error": 0.04, "cells": 6}, "mean_bond_length_angstrom": {"mean": 3.126, "standard_error": 0.002, "cells": 6}, "formation_energy_ev_per_atom": {"mean": 0.027, "standard_error": 0.001, "cells": 6}, "reuss_lower_bound_on_youngs_modulus_gpa": null, "neighbours": {"Al": {"Al": {"number": 0.367, "median_distance_angstrom": 2.791}, "Ti": {"number": 3.0, "median_distance_angstrom": 2.864}, "Zr": {"number": 7.8, "median_distance_angstrom": 3.002}}, "Ti": {"Al": {"number": 1.111, "median_distance_angstrom": 2.864}, "Ti": {"number": 3.16, "median_distance_angstrom": 2.875}, "Zr": {"number": 8.136, "median_distance_angstrom": 3.095}}, "Zr": {"Al": {"number": 1.238, "median_distance_angstrom": 3.002}, "Ti": {"number": 3.487, "median_distance_angstrom": 3.095}, "Zr": {"number": 9.222, "median_distance_angstrom": 3.238}}}, "notes_on_the_results": {"why_null": "Values of youngs_modulus_gpa and reuss_lower_bound_on_youngs_modulus_gpa that aren't known to be sound are left out.", "remarks": ["1 of the 6 melts showed Bragg peaks at first, and ended amorphous only when cooled again, faster."]}, "run_times": ["melt and quench on the learned potential PET-MAD-S 1.6, 6 runs (100 atoms): 5,993 to 9,766 s each on 4 vCPUs (AMD EPYC, Intel Xeon).", "r²SCAN relaxation in VASP, 6 runs (100 atoms): 1,562 to 2,986 s each on 16 vCPUs (AMD EPYC, Intel Xeon).", "r²SCAN elastic constants in VASP, 6 runs (100 atoms): 2,040 to 3,092 s each on 16 vCPUs (AMD EPYC, Intel Xeon)."]}